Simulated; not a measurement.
{"conductor": "Ru (hcp)", "boundary": "(21-31) twin boundary", "disorientation_deg": 32, "guest": "Sn", "series": ["The resistance that guests add to the (21-31) twin boundary of Ru (hcp)", "The resistance that Sn adds to conductors' grain boundaries"], "method": "Landauer transmission at zero bias between two semi-infinite perfect crystals, from plane-wave PAW DFT in our DFT code, in r²SCAN, PBEsol and LAK (the meta-GGA of Lebeda, Aschebrock and Kümmel), all on one structure. The junction's potential comes from a slab of 108 atoms, with about 15 Å or more of each crystal, k-points that span 38 Å or more, a Gaussian smearing of 0.1 eV and no search for lower electronic states. Each crystal's potential comes from a bulk run of its own. The plane waves fade out smoothly around 450 eV in r²SCAN, 360 eV in PBEsol and 570 eV in LAK. The conductance per area, G, is averaged over the electrons' energies at 300 K, with the atoms at rest, and is summed over 480 inequivalent k-points in r²SCAN, which the program refined. With G₁ and G₂ the perfect crystals' ballistic conductances, the specific resistance is 1/G − (1/G₁ + 1/G₂)/2, a formula that takes the arriving electrons' directions to be randomised. 1 fΩ m² is 10⁻¹⁵ Ω m². Those sizes and methods are of the cell with 3.21 guests per nm². The clean boundary has the same cutoffs, in its own repeat.", "structure_found_by": "The clean boundary is flat, ordered and at 0 K. 1,665 trials on interatomic potentials, ranked by the learned potential PET-MAD, proposed its forms. r²SCAN relaxed the best in a periodic bicrystal, whose boundaries are about 12 Å apart, and this is the lowest that ended soundly, or the simplest that ties with it. It was then set between two perfect crystals at r²SCAN's lattice, which were held at the offset of that bicrystal's grains, and r²SCAN relaxed the 18 Å between them again, in a slab with about 7 Å or more of each. At 1.07 guests per nm², a learned potential proposed the guest's sites, r²SCAN relaxed 7 of them, and the lowest sound one was taken. Each denser cell starts from that site in a smaller repeat, with no new search, so it needn't be the lowest form at its coverage, and whether it would form wasn't calculated. Every cell was relaxed as a bicrystal with guests at one of its two boundaries, whose grains could part and slide, and then between perfect crystals as the clean one was. The guests are an ordered array, and not a random one. The dilute guest had no moment over 0.1 μB, so no cell has spin.", "tests": "On 15 ordered grain boundaries in 11 conductors, 25 Å of each crystal in the slab changed the resistance by at most 0.5%. Relaxing a region about 10 Å thicker around each of those boundaries changed its resistance by at most 2%. As a second code, SIESTA with TBtrans repeated 200 of our smaller ordered boundaries in PBEsol, on the same structures and by the same formula. Of those, 95 had a guest, and 183 were drawn at random. It gave no result on 2 more. Our DFT code's whole resistance differed from SIESTA's by a median 1.3%, and by at most 20%. In seven null tests, in which the guest was the host's own atom in a shaken supercell, the resistance came within 1.5% of the clean boundary's, and our margin for a real change is twice that. Without the refined run, what the guests add in the main method moved by a median 0.2% of the clean boundary's resistance, and by at most 3%, in 51 cells of 19 cases. A null test at copper's coherent twin was then 3.6% off, so without that run the margin is 7% at a boundary that reflects under a tenth.", "lab_check": "We found no usable measurement of what a known amount of an impurity adds to a boundary's resistance. On elemental metals' clean boundaries this method missed its lab check, as in earlier studies, since real polycrystals resisted up to several times as much.", "the_dilute_site": {"about": "In r²SCAN, PBEsol and RPBE, on r²SCAN's structures, scaled to each method's lattice, at a fixed length and at 0 K. A negative energy favours the boundary over the guest's lowest site in the bulk. In 20 tests, twice the area moved such an energy by about 0.04 eV on average (3 to 6% of the mean size), and by 0.2 eV at most. The lab check above isn't of these energies.", "sort": "in place of Ru", "distance_from_the_boundary's_plane_A": 0.56, "segregation_energy_eV": {"r²SCAN": -1.15, "PBEsol": -1.24, "RPBE": -1.13}}, "by_coverage": [{"guests_per_nm2": 1.07, "guests'_spacing_along_their_rows_and_between_those_A": [8.9, 10.5], "doubts": ["Some of these results are doubtful; see the notes after them."], "results": {"r²SCAN": {"specific_resistance_fOhm_m2": 0.797, "conductance_per_fOhm_m2": 0.6868, "perfect_crystal's_ballistic_conductance_per_fOhm_m2": 1.52, "percent_of_channels_reflected": 54.7, "program's_estimate_of_the_k_sum's_error_in_the_conductance_percent": 0.8}, "PBEsol": {"specific_resistance_fOhm_m2": 0.795, "conductance_per_fOhm_m2": 0.686, "perfect_crystal's_ballistic_conductance_per_fOhm_m2": 1.51, "percent_of_channels_reflected": 54.6, "program's_estimate_of_the_k_sum's_error_in_the_conductance_percent": 0.8}, "LAK": {"specific_resistance_fOhm_m2": 0.809, "conductance_per_fOhm_m2": 0.6818, "perfect_crystal's_ballistic_conductance_per_fOhm_m2": 1.52, "percent_of_channels_reflected": 55.1, "program's_estimate_of_the_k_sum's_error_in_the_conductance_percent": 0.9}}, "clean_boundary's_specific_resistance_fOhm_m2": {"r²SCAN": 0.767, "PBEsol": 0.767, "LAK": 0.778}, "added_resistance_fOhm_m2": {"r²SCAN": 0.029, "PBEsol": 0.029, "LAK": 0.03}, "added_as_percent_of_the_clean": {"r²SCAN": 4, "PBEsol": 4, "LAK": 4}, "agreement": "All 3 methods with a value have it raise the resistance, by 4%.", "in_r²SCAN": {"guest's_neighbours_within_1.25_times_its_shortest_bonds_A": {"Ru": [2.59, 2.63, 2.74, 2.75, 2.79, 2.81, 2.87, 2.89, 2.96, 3.04]}, "widening_over_the_clean_boundary_A": 0.06, "grains'_slide_from_the_start_A": 0.03, "largest_change_in_a_distance_under_3.5_A_from_the_start_A": 0.03, "guest's_Bader_charge_e": 0.59}, "notes_on_the_results": {"doubts": ["In r²SCAN and PBEsol and LAK this cell or the clean one lacks the second, refined self-consistent run, so their difference is less sure."]}}, {"guests_per_nm2": 3.21, "guests'_spacing_along_their_rows_and_between_those_A": [5.0, 6.2], "doubts": ["Some of these results are doubtful; see the notes after them."], "results": {"r²SCAN": {"specific_resistance_fOhm_m2": 0.898, "conductance_per_fOhm_m2": 0.6416, "perfect_crystal's_ballistic_conductance_per_fOhm_m2": 1.51, "percent_of_channels_reflected": 57.6, "program's_estimate_of_the_k_sum's_error_in_the_conductance_percent": 0.8}, "PBEsol": {"specific_resistance_fOhm_m2": 0.888, "conductance_per_fOhm_m2": 0.6441, "perfect_crystal's_ballistic_conductance_per_fOhm_m2": 1.51, "percent_of_channels_reflected": 57.2, "program's_estimate_of_the_k_sum's_error_in_the_conductance_percent": 0.8}, "LAK": {"specific_resistance_fOhm_m2": 0.922, "conductance_per_fOhm_m2": 0.6324, "perfect_crystal's_ballistic_conductance_per_fOhm_m2": 1.52, "percent_of_channels_reflected": 58.3, "program's_estimate_of_the_k_sum's_error_in_the_conductance_percent": 0.8}}, "clean_boundary's_specific_resistance_fOhm_m2": {"r²SCAN": 0.767, "PBEsol": 0.767, "LAK": 0.778}, "added_resistance_fOhm_m2": {"r²SCAN": 0.131, "PBEsol": 0.121, "LAK": 0.144}, "added_as_percent_of_the_clean": {"r²SCAN": 17, "PBEsol": 16, "LAK": 18}, "agreement": "All 3 methods with a value have it raise the resistance, by 16% to 18%.", "in_r²SCAN": {"guest's_neighbours_within_1.25_times_its_shortest_bonds_A": {"Ru": [2.61, 2.64, 2.76, 2.77, 2.8, 2.8, 2.83, 2.87, 2.93, 3.11]}, "widening_over_the_clean_boundary_A": 0.19, "grains'_slide_from_the_start_A": 0.07, "largest_change_in_a_distance_under_3.5_A_from_the_start_A": 0.11, "guest's_Bader_charge_e": 0.59}, "notes_on_the_results": {"doubts": ["In r²SCAN and PBEsol and LAK this cell or the clean one lacks the second, refined self-consistent run, so their difference is less sure."]}}], "the_boundary": {"about": "In r²SCAN, for the clean boundary in the periodic bicrystal. A bond joins atoms within 3.24 Å. An atom is disturbed if its neighbours lie, as a root mean square, over a tenth of the shortest bond from their places in either grain.", "lattice_constants_A": [2.704, 2.704, 4.262], "energy_J_m2": 1.965, "excess_volume_A3_per_A2": 0.3, "repeat's_area_A2": 31.1, "the_boundary's_plane_is": "no mirror or glide plane", "disturbed_atoms_per_nm2": 35.3, "net_bonds_missing_per_nm2": 22.5, "shortest_distances_A": {"bicrystal": {"Ru–Ru": 2.33}, "bulk": {"Ru–Ru": 2.64}}}, "structure_at_3.21_guests_per_nm2": {"guest's_place_among_the_atoms_between_counted_from_0": 20, "repeat_in_the_plane_A": [[5.0477, 0.0, 0.0], [-1.4262, 6.1701, 0.0]], "lower_crystal": {"fills_the_heights_below_A": 3.781, "vectors_A": [[5.0477, 0.0, 0.0], [-1.4262, 6.1701, 0.0], [1.4486, 2.1125, 0.8666]], "atoms_A": [["Ru", -0.529, 2.923, 6.02], ["Ru", -3.053, 2.626, 6.742]]}, "atoms_between_A": [["Ru", 1.269, 2.463, 4.144], ["Ru", 0.199, 4.87, 4.291], ["Ru", 2.721, 4.574, 5.013], ["Ru", 3.073, 0.809, 5.154], ["Ru", 0.546, 0.517, 5.87], ["Ru", -0.529, 2.927, 6.02], ["Ru", 1.998, 2.623, 6.731], ["Ru", 0.921, 5.035, 6.885], ["Ru", 3.444, 4.753, 7.634], ["Ru", 3.804, 0.983, 7.762], ["Ru", 1.274, 0.672, 8.479], ["Ru", 0.189, 3.096, 8.604], ["Ru", 2.74, 2.804, 9.319], ["Ru", 1.618, 5.167, 9.518], ["Ru", -0.922, 4.914, 10.241], ["Ru", 4.52, 1.127, 10.348], ["Ru", 2.033, 0.911, 10.962], ["Ru", 0.914, 3.242, 11.123], ["Ru", 3.382, 2.9, 11.964], ["Ru", 2.242, 5.398, 12.186], ["Sn", -0.407, 6.0, 13.109], ["Ru", 0.667, 3.438, 13.49], ["Ru", 4.143, 1.475, 14.224], ["Ru", 3.173, 3.86, 14.239], ["Ru", 1.663, 1.728, 15.069], ["Ru", 1.378, 5.464, 15.146], ["Ru", -1.201, 5.786, 15.92], ["Ru", -0.122, 3.395, 16.078], ["Ru", 2.412, 3.66, 16.765], ["Ru", 3.498, 1.276, 16.889], ["Ru", 0.985, 1.565, 17.617], ["Ru", 0.632, 5.326, 17.759], ["Ru", 3.15, 5.633, 18.475], ["Ru", 4.224, 3.211, 18.64], ["Ru", 1.701, 3.513, 19.373], ["Ru", 2.777, 1.1, 19.501], ["Ru", 0.251, 1.399, 20.229], ["Ru", -0.103, 5.159, 20.367], ["Ru", 2.422, 5.457, 21.091], ["Ru", 3.494, 3.053, 21.241]], "upper_crystal": {"fills_the_heights_above_A": 21.599, "vectors_A": [[-5.0477, 0.0, 0.0], [1.4262, -6.1701, 0.0], [-1.4486, -2.1125, 0.8666]], "atoms_A": [["Ru", 4.22, 3.214, 18.638], ["Ru", 6.744, 3.51, 19.36]]}}, "run_times": ["r²SCAN relaxation between two leads, in our DFT code (72 atoms): 11 s on one H200.", "r²SCAN relaxation of a bicrystal and its third vector, in our DFT code, 2 runs (168 atoms): 310 to 380 s each on 32 vCPUs (AMD EPYC 9755).", "r²SCAN relaxation between two leads, in our DFT code, 2 runs (72 to 216 atoms): 156 to 868 s each on 32 vCPUs (AMD EPYC 9755, Intel Xeon).", "r²SCAN transmission in our DFT code, 2 runs (108 to 324 atoms): 94 to 508 s each on one H100.", "PBEsol transmission in our DFT code, 3 runs (108 to 324 atoms): 89 to 520 s each on one H100.", "LAK transmission in our DFT code, 2 runs (108 to 324 atoms): 103 to 652 s each on one H100.", "r²SCAN transmission in our DFT code (108 atoms): 1,850 s on 32 vCPUs (AMD EPYC 9755).", "LAK transmission in our DFT code (108 atoms): 2,725 s on 32 vCPUs (AMD EPYC 9755).", "r²SCAN relaxation of a bicrystal and its third vector, in our DFT code, 2 runs (56 atoms): 123 to 125 s each on 16 vCPUs (AMD EPYC, Intel Xeon 6975P-C)."]}